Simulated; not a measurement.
{"material": "AlN with Gd on 16.7% of the cation sites, as a (0001) film at +2% biaxial strain", "wanted": "its permittivity, stiffness and piezoelectric constants", "series": ["AlN with 8 X on cation sites, in a cell of 48 formula units, as a film at +2% strain: the element X changes", "AlN with n Gd on cation sites, in a cell of 48 formula units, as a film at +2% strain: the number n changes", "AlN with 8 Gd on cation sites, in a cell of 48 formula units, as a film: the strain changes"], "method": "Plane-wave PAW DFT in our DFT code, at 0 K, in a neutral periodic cell of 48 formula units, Al40Gd8N48, with a smooth cutoff centred at 570 eV (510 in HSE06). Structures were searched with the learned potential PET-MAD, and relaxed on the forces of r²SCAN+rVV10. The cations are in one fixed quasi-random arrangement. The film is a bulk cell with no surfaces, whose plane is held at this strain from the same composition's stress-free wurtzite phase (positive is tensile). Its height is free. The 4f shell of Gd is held in the core. Values in r²SCAN, PBEsol and LDA are each relaxed again in that functional, on its own lattice. Gaps are between the last filled and the first empty level on four k-points that include Γ, after a search for lower electronic states, and HSE06's are on the r²SCAN+rVV10 structures. Optical permittivities and Born charges are by perturbation theory, on k-points that our DFT code refines. The ions' harmonic response, the stiffness and the Berry phases are by finite differences on the k-point (¼, ¼, ¼).", "definitions": "Permittivities are relative and at fixed strain, stiffnesses are at fixed field, and piezoelectric constants are the proper ones. All are those of one domain, with no part from moving walls, hopping defects or a change of phase. Axis 3 is c, from a cation to the anion that it bonds along c, and the tensors are averaged about it. d33f = e33/C33 and e31f = e31 − e33·C13/C33 are a clamped film's, kt² = e33²/(e33² + ε₀·ε33·C33), and the sound speed is the longitudinal one at open circuit. Stiffnesses are the slopes of the stress in the strained state, and C13 is that of σ3. The effective polar frequency is that at which one vibration with all the Born charges' strength would give the ions' part of the permittivity. The shifts are means along axis 3, for a field or a strain along it, and linearity is tested only there. Coordinations are Hoppe's effective ones.", "known_errors": ["Mean errors of r²SCAN+rVV10 against measurements at room temperature, with marks that were set beforehand: undoped wurtzites' stiffness, 5% on 15 values (mark 10%); undoped wurtzites' piezoelectric constants, 17% on 6 values (mark 20%); undoped wurtzites' static permittivity, 8% on 5 values (mark 15%); AlScN's stiffness, 5% on 14 values (mark 10%) and 8% on 6 changes with doping (mark 50%); AlScN's piezoelectric constants e, 10% on 11 values (mark 20%) and 22% on 2 changes with doping (mark 50%); AlScN's piezoelectric constants d, 13% on 7 values (mark 30%); d33 in wurtzite alloys other than AlScN, 57% on 4 values (mark 30%), which misses; their gain in d33, 37% on 6 changes with doping (mark 50%); AlN alloys' coupling, 36% on 7 values (mark 30%) and 65% on 2 changes with doping (mark 50%), which misses; AlN alloys' sound speed, 6% on 5 values (mark 7%) and 20% on 3 changes with doping (mark 50%); AlN alloys' static permittivity, 19% on 8 values (mark 20%); wurtzites' optical permittivity, 12% on 11 values (mark 10%) and 37% on 5 changes with doping (mark 50%), which misses.", "For AlN and its alloys alone, the sizes were off by these amounts: static permittivity −35 to +15% (9 values); constants e −13 to +24% (14 values); constants d −22 to +28% (9 values); coupling −4 to +94% (7 values); stiffness −16 to +14% (19 values); optical permittivity −6 to −3% (3 values).", "Most alloys' measured values are films' or resonators', and laboratories differ by up to about half, so that error may not all be the method's. Strained films, GaN's piezoelectric constants and hosts other than AlN, GaN and ZnO weren't checked against measurements.", "Against denser k-meshes, in three alloys, the semilocal permittivities, stiffnesses and e33 moved by 0.2% at most, and the shears' e by under 2%.", "In 8 polar cells VASP, along our DFT code's patterns of shifts, differed on average by 12.6% in the ions' part of ε33, 1.2% in e33 and 0.3% in C33.", "In 12 nitride alloys, the standard deviation between two or three quasi-random arrangements was 0 to 8% in e33, 1 to 12% in d33f and 0 to 5% in ε33."], "phases": {"wurtzite": {"static_permittivity_33": {"r²SCAN+rVV10": 11.95, "r²SCAN": 11.99, "PBEsol": 12.86, "LDA": 12.55}, "static_permittivity_11": {"r²SCAN+rVV10": 9.74, "r²SCAN": 9.78, "PBEsol": 10.26, "LDA": 10.04}, "optical_permittivity_33": {"r²SCAN+rVV10": 4.98, "r²SCAN": 4.96, "PBEsol": 5.46, "LDA": 5.36}, "optical_permittivity_11": {"r²SCAN+rVV10": 4.88, "r²SCAN": 4.86, "PBEsol": 5.31, "LDA": 5.24}, "e33_C_per_m2": {"r²SCAN+rVV10": 1.96, "r²SCAN": 1.91, "PBEsol": 2.13, "LDA": 2.2}, "e31_C_per_m2": {"r²SCAN+rVV10": -0.59, "r²SCAN": -0.56, "PBEsol": -0.64, "LDA": -0.67}, "e15_C_per_m2": {"r²SCAN+rVV10": -0.26, "r²SCAN": -0.24, "PBEsol": -0.27, "LDA": -0.29}, "d33f_pm_per_V": {"r²SCAN+rVV10": 7.28, "r²SCAN": 7.1, "PBEsol": 8.79, "LDA": 8.62}, "e31f_C_per_m2": {"r²SCAN+rVV10": -1.38, "r²SCAN": -1.31, "PBEsol": -1.59, "LDA": -1.66}, "thickness_coupling_kt2_percent": {"r²SCAN+rVV10": 11.9, "r²SCAN": 11.3, "PBEsol": 14.1, "LDA": 14.6}, "C33_GPa": {"r²SCAN+rVV10": 269, "r²SCAN": 269, "PBEsol": 243, "LDA": 255}, "C11_GPa": {"r²SCAN+rVV10": 289, "r²SCAN": 287, "PBEsol": 272, "LDA": 286}, "C12_GPa": {"r²SCAN+rVV10": 116, "r²SCAN": 112, "PBEsol": 113, "LDA": 120}, "C13_GPa": {"r²SCAN+rVV10": 109, "r²SCAN": 107, "PBEsol": 109, "LDA": 115}, "C44_GPa": {"r²SCAN+rVV10": 101, "r²SCAN": 101, "PBEsol": 94, "LDA": 98}, "sound_speed_along_c_km_per_s": {"r²SCAN+rVV10": 8.32, "r²SCAN": 8.31, "PBEsol": 8.01, "LDA": 8.13}, "gap_eV": {"r²SCAN+rVV10": 3.58, "r²SCAN": 3.6, "PBEsol": 2.98, "LDA": 3.11, "HSE06": 4.31}, "lattice_constants_A": {"r²SCAN+rVV10": [3.292, 5.027], "r²SCAN": [3.297, 5.037], "PBEsol": [3.299, 5.017], "LDA": [3.272, 4.975]}, "what_explains_them_in_r²SCAN+rVV10": {"c_over_a": 1.527, "mean_u": 0.3923, "least_and_most_buckling_of_a_column_A": [0.13, 0.66], "volume_per_cation_site_A3": 23.59, "density_g_per_cm3": 4.413, "by_element": {"Al": {"coordination": 3.9, "bond_A": 1.926, "bader_charge_e": 2.48, "born_charge_11_33_e": [2.6, 2.73], "shift_against_N_pm_per_MV_per_cm": 0.28, "shift_against_N_pm_per_percent_of_strain": 1.02}, "Gd": {"coordination": 4.1, "bond_A": 2.261, "bader_charge_e": 1.89, "born_charge_11_33_e": [3.17, 3.49], "shift_against_N_pm_per_MV_per_cm": 0.46, "shift_against_N_pm_per_percent_of_strain": 2.13}, "N": {"coordination": 3.6, "bond_A": 1.942, "bader_charge_e": -2.38, "born_charge_11_33_e": [-2.7, -2.86]}}, "mean_stress_in_the_plane_GPa": 6.8, "effective_polar_frequency_11_33_per_cm": [564, 498], "ions'_part_of_the_permittivity_33": {"linear": 6.97, "between fields of ±1 MV/cm": 6.95}, "with_the_ions_clamped": {"e33_C_per_m2": -0.43, "C33_GPa": 386}, "ions'_part_of_e33_C_per_m2": {"linear": 2.39, "between strains of ±0.5%": 2.39}}}}, "changes": {"from": "AlN with Gd on 16.7% of the cation sites, as a (0001) film at 0% biaxial strain", "the wurtzite phase's static permittivity along c": {"r²SCAN+rVV10": 0.54, "r²SCAN": 0.52, "PBEsol": 0.7, "LDA": 0.67, "methods_agree_on_the_sign": "yes"}, "the wurtzite phase's e33, in C/m²": {"r²SCAN+rVV10": 0.38, "r²SCAN": 0.37, "PBEsol": 0.42, "LDA": 0.43, "methods_agree_on_the_sign": "yes"}, "the wurtzite phase's d33 with its plane clamped, in pm/V": {"r²SCAN+rVV10": 2.04, "r²SCAN": 2.0, "PBEsol": 2.61, "LDA": 2.51, "methods_agree_on_the_sign": "yes"}, "the wurtzite phase's thickness coupling kt², in %": {"r²SCAN+rVV10": 4.3, "r²SCAN": 4.1, "PBEsol": 5.2, "LDA": 5.3, "methods_agree_on_the_sign": "yes"}, "the wurtzite phase's C33, in GPa": {"r²SCAN+rVV10": -33, "r²SCAN": -32, "PBEsol": -33, "LDA": -35, "methods_agree_on_the_sign": "yes"}}, "r²SCAN+rVV10_structure_of_the_wurtzite_phase": {"cell_A": [[9.876, 0.0, 0.0], [0.0, 11.404, 0.0], [0.0, 0.0, 10.054]], "fractional_positions": {"Al": "0.0032 0.0005 0.0002; 0.1612 0.2466 0.9981; 0.9963 0.1606 0.2479; 0.1603 0.4072 0.2448; 0.9917 0.0004 0.5015; 0.1533 0.2512 0.4980; 0.9967 0.1658 0.7495; 0.1594 0.4079 0.7550; 0.0109 0.5057 0.9953; 0.1568 0.7563 0.0034; 0.0052 0.6760 0.2504; 0.1537 0.9244 0.2473; 0.9933 0.4990 0.5091; 0.1505 0.7598 0.5042; 0.9947 0.6693 0.7508; 0.1551 0.9226 0.7562; 0.3269 0.9991 0.0028; 0.4993 0.2514 0.0071; 0.3277 0.1757 0.2442; 0.5078 0.3988 0.2500; 0.5061 0.2425 0.4932; 0.3280 0.1574 0.7545; 0.3297 0.4881 0.0145; 0.4960 0.7546 0.9976; 0.5067 0.9266 0.2554; 0.5132 0.7564 0.5136; 0.4986 0.9197 0.7514; 0.8332 0.2508 0.9924; 0.6717 0.1587 0.2569; 0.6766 0.9968 0.5038; 0.8335 0.2497 0.5079; 0.6677 0.1636 0.7423; 0.8416 0.4200 0.7549; 0.6639 0.4987 0.9982; 0.8481 0.7518 0.9974; 0.8415 0.9201 0.2565; 0.6794 0.5009 0.5136; 0.8355 0.7493 0.5088; 0.6787 0.6738 0.7558; 0.8434 0.9142 0.7471", "Gd": "0.3299 0.0049 0.4875; 0.5065 0.3999 0.7450; 0.3268 0.6729 0.2382; 0.3275 0.4901 0.4767; 0.3257 0.6723 0.7452; 0.6704 0.0023 0.9898; 0.8460 0.4119 0.2434; 0.6701 0.6738 0.2428", "N": "0.9970 0.0045 0.1902; 0.1554 0.2457 0.1872; 0.9934 0.1632 0.4422; 0.1265 0.4040 0.4309; 0.9975 0.0060 0.6915; 0.1616 0.2443 0.6931; 0.9975 0.1647 0.9393; 0.1660 0.4104 0.9460; 0.0319 0.5205 0.1811; 0.1455 0.7711 0.1877; 0.9966 0.6632 0.4443; 0.1369 0.9126 0.4339; 0.0039 0.5012 0.7007; 0.1348 0.7680 0.6911; 0.0046 0.6662 0.9387; 0.1644 0.9197 0.9475; 0.3298 0.0064 0.2052; 0.5056 0.2368 0.1958; 0.3272 0.2006 0.4304; 0.5339 0.4034 0.4484; 0.3244 0.9941 0.7108; 0.4944 0.2110 0.6775; 0.3319 0.1670 0.9480; 0.4942 0.4154 0.9653; 0.3351 0.4669 0.2104; 0.4988 0.7813 0.1792; 0.3321 0.6951 0.4761; 0.5257 0.9103 0.4438; 0.3127 0.4832 0.6954; 0.5260 0.7623 0.7002; 0.3276 0.6599 0.9811; 0.4757 0.9101 0.9367; 0.6734 0.9986 0.2136; 0.8311 0.2240 0.1811; 0.6737 0.1616 0.4480; 0.8341 0.4152 0.4685; 0.6741 0.9980 0.7038; 0.8330 0.2517 0.6976; 0.6621 0.1948 0.9279; 0.8406 0.4199 0.9523; 0.6500 0.4873 0.1828; 0.8582 0.7653 0.1856; 0.6705 0.6642 0.4672; 0.8353 0.9128 0.4495; 0.6904 0.5129 0.7041; 0.8375 0.7521 0.6971; 0.6703 0.6704 0.9532; 0.8604 0.9068 0.9334"}}, "run_times": ["one phase's search with PET-MAD, and its r²SCAN+rVV10 relaxations in our DFT code (96 atoms): 171 s on 4 vCPUs (AMD EPYC).", "one phase's search with PET-MAD, and its r²SCAN+rVV10 relaxations in our DFT code (96 atoms): 135 s on 8 vCPUs (AMD EPYC).", "one phase's r²SCAN+rVV10 relaxations in our DFT code as a clamped film, with starts and steps from PET-MAD (96 atoms): 130 s on 8 vCPUs (AMD EPYC).", "r²SCAN+rVV10 relaxations and responses to fields and strains, for 1 phase, in our DFT code (96 atoms): 477 s on 16 vCPUs (AMD EPYC).", "the phases relaxed again in r²SCAN, in our DFT code, with steps from PET-MAD (96 atoms): 46 s on 8 vCPUs (AMD EPYC).", "r²SCAN relaxations and responses to fields and strains, for 1 phase, in our DFT code (96 atoms): 423 s on 16 vCPUs (AMD EPYC).", "the phases relaxed again in PBEsol, in our DFT code, with steps from PET-MAD (96 atoms): 45 s on 8 vCPUs (AMD EPYC).", "PBEsol relaxations and responses to fields and strains, for 1 phase, in our DFT code (96 atoms): 439 s on 16 vCPUs (AMD EPYC).", "the phases relaxed again in LDA, in our DFT code, with steps from PET-MAD (96 atoms): 41 s on 8 vCPUs (AMD EPYC).", "LDA relaxations and responses to fields and strains, for 1 phase, in our DFT code (96 atoms): 200 s on 16 vCPUs (AMD EPYC).", "HSE06 single points in our DFT code, with a search for lower electronic states (96 atoms): 11 s on one H200."]}